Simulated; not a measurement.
{"material": "amorphous La₀.₇Si₀.₃O₁.₆₅ on 4H-SiC", "family": "amorphous insulators on GaN and silicon carbide", "design": {"channel": "4H-SiC", "host": "La", "guest": "Si", "share": 0.3, "nitrogen": 0}, "what": "one periodic stack of amorphous La₀.₇Si₀.₃O₁.₆₅ and 4H-SiC(0001), with two interfaces", "formula": "La24C120H24O68Si130", "method": "Quenched from the melt with the learned potential PET-MAD, and partly relaxed in r²SCAN with the channel's inner planes held. The barriers use this stack's line-up, HSE06 edges for the channel, and dielectric-dependent PBE0 edges for the vibrating glass. The channel is two mirrored halves, whose backs are capped with hydrogen and face each other across a gap.", "check_against_measurements": {"summary": "Barriers for holes were compared with 18 photoemission values from three groups, mostly of simple oxides on GaN. A change of insulator within one group's values was 0.63 eV off, against 1.03 eV for predicting no change, but among the metal oxides alone it was hardly better than predicting no change. Barriers for electrons failed the same check (1.6 eV off, no better than no change), and oxynitrides, the interface's own dipole and the other properties are unchecked.", "properties": {"barrier for holes": {"bar": "missed, with an error in a change of 0.63 eV, where 0.5 was allowed and predicting no change gives 1.03", "least_change_taken_as_resolved": "0.65 eV"}}, "failed": {"barrier for electrons": "an error in a change of 1.63 eV, against a bar of 0.50 and 1.60 for predicting no change"}}, "known_limit": "Against 12 measured cases on GaN and SiC, ten of this method's conduction edges were within about 0.8 eV, as often high as low. MgO's was about 3 eV too low, and that of an oxide of Al and Ti 1.5 eV too high. So a change in the barrier for electrons between insulators was no better than predicting none.", "caveats": ["By our own rule, a cell is partly crystallised if its cations' strongest Bragg peak is over half a perfect crystal's. Glassy ones have 0.15 to 0.4 of it, and some lie between.", "The hybrid's gaps of these glasses can miss those of real films by about 2 eV either way. Silica's is 9.9 eV against a measured 8.9 (Afanas'ev and Stesmans, 2000), and MgO's barriers on GaN are 2.3 eV for holes and 0.1 for electrons, against a measured 1.2 and 2.8 (Supardan and colleagues, 2019)."], "quench_ps": 13.8, "partly_crystallised": false, "strongest_bragg_peak_of_the_cations": 0.377, "barriers_ev": {"electrons": 0.896, "holes": 2.003}, "r2scan_gap_at_one_k_point_ev": 1.728, "largest_force_left_ev_angstrom": 0.102, "structure_from_learned_potential": {"lattice_angstrom": [[9.228, 5.328, 0.0], [-9.228, 5.328, 0.0], [0.0, 0.0, 46.101]], "sites_fractional": [["Si", 0.0096, 0.5059, 0.5953], ["Si", 0.1661, 0.831, 0.5947], ["Si", 0.0006, 0.9951, 0.5947], ["Si", 0.164, 0.3281, 0.5942], ["Si", 0.3392, 0.6693, 0.594], ["Si", 0.3331, 0.1674, 0.5933], ["Si", 0.5023, 0.5032, 0.5966], ["Si", 0.6704, 0.8343, 0.5956], ["Si", 0.5, 0.0022, 0.5912], ["Si", 0.666, 0.3331, 0.5931], ["Si", 0.8311, 0.6642, 0.5946], ["Si", 0.8335, 0.1696, 0.5962], ["C", 0.1711, 0.6687, 0.5806], ["C", 0.3305, 0.999, 0.5802], ["C", 0.1664, 0.1639, 0.5806], ["C", 0.3335, 0.4981, 0.5816], ["C", 0.5044, 0.8364, 0.5807], ["C", 0.5007, 0.3358, 0.5809], ["C", 0.6663, 0.6669, 0.581], ["C", 0.8356, 0.0028, 0.5819], ["C", 0.6686, 0.1684, 0.5801], ["C", 0.8367, 0.4986, 0.582], ["C", 0.9997, 0.8293, 0.5808], ["C", 0.0002, 0.3352, 0.5817], ["Si", 0.1671, 0.6667, 0.5397], ["Si", 0.332, 0.9994, 0.5393], ["Si", 0.1665, 0.1661, 0.5397], ["Si", 0.3336, 0.4996, 0.5403], ["Si", 0.5011, 0.8336, 0.5397], ["Si", 0.5, 0.3344, 0.5398], ["Si", 0.6663, 0.6668, 0.5402], ["Si", 0.8335, 0.0005, 0.5405], ["Si", 0.6677, 0.1671, 0.5393], ["Si", 0.8341, 0.4997, 0.5401], ["Si", 0.9997, 0.8326, 0.5399], ["Si", 0.9998, 0.3338, 0.5402], ["C", 0.1667, 0.5, 0.5263], ["C", 0.3333, 0.8333, 0.5263], ["C", 0.1667, 1.0, 0.5263], ["C", 0.3333, 0.3333, 0.5263], ["C", 0.5, 0.6667, 0.5263], ["C", 0.5, 0.1667, 0.5263], ["C", 0.6667, 0.5, 0.5263], ["C", 0.8333, 0.8333, 0.5263], ["C", 0.6667, 1.0, 0.5263], ["C", 0.8333, 0.3333, 0.5263], ["C", 0.0, 0.6667, 0.5263], ["C", 0.0, 0.1667, 0.5263], ["Si", 0.1667, 0.5, 0.4852], ["Si", 0.3333, 0.8333, 0.4852], ["Si", 0.1667, 1.0, 0.4852], ["Si", 0.3333, 0.3333, 0.4852], ["Si", 0.5, 0.6667, 0.4852], ["Si", 0.5, 0.1667, 0.4852], ["Si", 0.6667, 0.5, 0.4852], ["Si", 0.8333, 0.8333, 0.4852], ["Si", 0.6667, 1.0, 0.4852], ["Si", 0.8333, 0.3333, 0.4852], ["Si", 0.0, 0.6667, 0.4852], ["Si", 0.0, 0.1667, 0.4852], ["C", 0.1667, 0.6667, 0.4715], ["C", 0.3333, 0.0, 0.4715], ["C", 0.1667, 0.1667, 0.4715], ["C", 0.3333, 0.5, 0.4715], ["C", 0.5, 0.8333, 0.4715], ["C", 0.5, 0.3333, 0.4715], ["C", 0.6667, 0.6667, 0.4715], ["C", 0.8333, 0.0, 0.4715], ["C", 0.6667, 0.1667, 0.4715], ["C", 0.8333, 0.5, 0.4715], ["C", 0.0, 0.8333, 0.4715], ["C", 0.0, 0.3333, 0.4715], ["Si", 0.1667, 0.6667, 0.4306], ["Si", 0.3333, 0.0, 0.4306], ["Si", 0.1667, 0.1667, 0.4306], ["Si", 0.3333, 0.5, 0.4306], ["Si", 0.5, 0.8333, 0.4306], ["Si", 0.5, 0.3333, 0.4306], ["Si", 0.6667, 0.6667, 0.4306], ["Si", 0.8333, 0.0, 0.4306], ["Si", 0.6667, 0.1667, 0.4306], ["Si", 0.8333, 0.5, 0.4306], ["Si", 0.0, 0.8333, 0.4306], ["Si", 0.0, 0.3333, 0.4306], ["C", 1.0, 0.5, 0.4171], ["C", 0.1667, 0.8333, 0.4171], ["C", 0.0, 0.0, 0.4171], ["C", 0.1667, 0.3333, 0.4171], ["C", 0.3333, 0.6667, 0.4171], ["C", 0.3333, 0.1667, 0.4171], ["C", 0.5, 0.5, 0.4171], ["C", 0.6667, 0.8333, 0.4171], ["C", 0.5, 1.0, 0.4171], ["C", 0.6667, 0.3333, 0.4171], ["C", 0.8333, 0.6667, 0.4171], ["C", 0.8333, 0.1667, 0.4171], ["Si", 1.0, 0.5, 0.376], ["Si", 0.1667, 0.8333, 0.376], ["Si", 0.0, 0.0, 0.376], ["Si", 0.1667, 0.3333, 0.376], ["Si", 0.3333, 0.6667, 0.376], ["Si", 0.3333, 0.1667, 0.376], ["Si", 0.5, 0.5, 0.376], ["Si", 0.6667, 0.8333, 0.376], ["Si", 0.5, 1.0, 0.376], ["Si", 0.6667, 0.3333, 0.376], ["Si", 0.8333, 0.6667, 0.376], ["Si", 0.8333, 0.1667, 0.376], ["C", 0.1667, 0.6667, 0.3623], ["C", 0.3333, 0.0, 0.3623], ["C", 0.1667, 0.1667, 0.3623], ["C", 0.3333, 0.5, 0.3623], ["C", 0.5, 0.8333, 0.3623], ["C", 0.5, 0.3333, 0.3623], ["C", 0.6667, 0.6667, 0.3623], ["C", 0.8333, 0.0, 0.3623], ["C", 0.6667, 0.1667, 0.3623], ["C", 0.8333, 0.5, 0.3623], ["C", 0.0, 0.8333, 0.3623], ["C", 0.0, 0.3333, 0.3623], ["H", 0.1667, 0.6667, 0.3391], ["H", 0.3333, 0.0, 0.3391], ["H", 0.1667, 0.1667, 0.3391], ["H", 0.3333, 0.5, 0.3391], ["H", 0.5, 0.8333, 0.3391], ["H", 0.5, 0.3333, 0.3391], ["H", 0.6667, 0.6667, 0.3391], ["H", 0.8333, 0.0, 0.3391], ["H", 0.6667, 0.1667, 0.3391], ["H", 0.8333, 0.5, 0.3391], ["H", 0.0, 0.8333, 0.3391], ["H", 0.0, 0.3333, 0.3391], ["Si", 0.0009, 0.5004, 0.9982], ["Si", 0.1638, 0.8348, 0.9984], ["Si", 0.9986, 0.0018, 0.9979], ["Si", 0.1692, 0.3393, 0.0005], ["Si", 0.3414, 0.6703, 0.9998], ["Si", 0.3281, 0.1677, 0.0004], ["Si", 0.5, 0.4997, 0.0006], ["Si", 0.6678, 0.8356, 0.0041], ["Si", 0.4962, 0.0029, 0.9993], ["Si", 0.6623, 0.3294, 0.9996], ["Si", 0.8313, 0.6658, 0.9995], ["Si", 0.8314, 0.1683, 0.9987], ["C", 0.1688, 0.6683, 0.0121], ["C", 0.3294, 0.0001, 0.0134], ["C", 0.1624, 0.1675, 0.0137], ["C", 0.3369, 0.5032, 0.0143], ["C", 0.5012, 0.8386, 0.0144], ["C", 0.4981, 0.3329, 0.014], ["C", 0.6668, 0.6665, 0.0143], ["C", 0.8357, 0.0041, 0.0136], ["C", 0.6651, 0.1658, 0.0136], ["C", 0.8325, 0.4996, 0.0126], ["C", 0.9971, 0.8338, 0.0125], ["C", 0.9984, 0.3344, 0.0132], ["Si", 0.167, 0.6669, 0.0537], ["Si", 0.3326, 0.9997, 0.0543], ["Si", 0.1654, 0.1664, 0.0544], ["Si", 0.3339, 0.5004, 0.0548], ["Si", 0.5003, 0.8345, 0.055], ["Si", 0.4995, 0.333, 0.0546], ["Si", 0.6669, 0.6666, 0.0551], ["Si", 0.834, 0.0011, 0.0546], ["Si", 0.6665, 0.1664, 0.0543], ["Si", 0.8335, 0.4998, 0.054], ["Si", 0.9997, 0.8336, 0.054], ["Si", 0.9993, 0.3335, 0.0542], ["C", 0.1667, 0.5, 0.0682], ["C", 0.3333, 0.8333, 0.0682], ["C", 0.1667, 1.0, 0.0682], ["C", 0.3333, 0.3333, 0.0682], ["C", 0.5, 0.6667, 0.0682], ["C", 0.5, 0.1667, 0.0682], ["C", 0.6667, 0.5, 0.0682], ["C", 0.8333, 0.8333, 0.0682], ["C", 0.6667, 1.0, 0.0682], ["C", 0.8333, 0.3333, 0.0682], ["C", 0.0, 0.6667, 0.0682], ["C", 0.0, 0.1667, 0.0682], ["Si", 0.1667, 0.5, 0.1092], ["Si", 0.3333, 0.8333, 0.1092], ["Si", 0.1667, 1.0, 0.1092], ["Si", 0.3333, 0.3333, 0.1092], ["Si", 0.5, 0.6667, 0.1092], ["Si", 0.5, 0.1667, 0.1092], ["Si", 0.6667, 0.5, 0.1092], ["Si", 0.8333, 0.8333, 0.1092], ["Si", 0.6667, 1.0, 0.1092], ["Si", 0.8333, 0.3333, 0.1092], ["Si", 0.0, 0.6667, 0.1092], ["Si", 0.0, 0.1667, 0.1092], ["C", 0.1667, 0.6667, 0.1229], ["C", 0.3333, 0.0, 0.1229], ["C", 0.1667, 0.1667, 0.1229], ["C", 0.3333, 0.5, 0.1229], ["C", 0.5, 0.8333, 0.1229], ["C", 0.5, 0.3333, 0.1229], ["C", 0.6667, 0.6667, 0.1229], ["C", 0.8333, 0.0, 0.1229], ["C", 0.6667, 0.1667, 0.1229], ["C", 0.8333, 0.5, 0.1229], ["C", 0.0, 0.8333, 0.1229], ["C", 0.0, 0.3333, 0.1229], ["Si", 0.1667, 0.6667, 0.1639], ["Si", 0.3333, 0.0, 0.1639], ["Si", 0.1667, 0.1667, 0.1639], ["Si", 0.3333, 0.5, 0.1639], ["Si", 0.5, 0.8333, 0.1639], ["Si", 0.5, 0.3333, 0.1639], ["Si", 0.6667, 0.6667, 0.1639], ["Si", 0.8333, 0.0, 0.1639], ["Si", 0.6667, 0.1667, 0.1639], ["Si", 0.8333, 0.5, 0.1639], ["Si", 0.0, 0.8333, 0.1639], ["Si", 0.0, 0.3333, 0.1639], ["C", 1.0, 0.5, 0.1774], ["C", 0.1667, 0.8333, 0.1774], ["C", 0.0, 0.0, 0.1774], ["C", 0.1667, 0.3333, 0.1774], ["C", 0.3333, 0.6667, 0.1774], ["C", 0.3333, 0.1667, 0.1774], ["C", 0.5, 0.5, 0.1774], ["C", 0.6667, 0.8333, 0.1774], ["C", 0.5, 1.0, 0.1774], ["C", 0.6667, 0.3333, 0.1774], ["C", 0.8333, 0.6667, 0.1774], ["C", 0.8333, 0.1667, 0.1774], ["Si", 1.0, 0.5, 0.2185], ["Si", 0.1667, 0.8333, 0.2185], ["Si", 0.0, 0.0, 0.2185], ["Si", 0.1667, 0.3333, 0.2185], ["Si", 0.3333, 0.6667, 0.2185], ["Si", 0.3333, 0.1667, 0.2185], ["Si", 0.5, 0.5, 0.2185], ["Si", 0.6667, 0.8333, 0.2185], ["Si", 0.5, 1.0, 0.2185], ["Si", 0.6667, 0.3333, 0.2185], ["Si", 0.8333, 0.6667, 0.2185], ["Si", 0.8333, 0.1667, 0.2185], ["C", 0.1667, 0.6667, 0.2321], ["C", 0.3333, 0.0, 0.2321], ["C", 0.1667, 0.1667, 0.2321], ["C", 0.3333, 0.5, 0.2321], ["C", 0.5, 0.8333, 0.2321], ["C", 0.5, 0.3333, 0.2321], ["C", 0.6667, 0.6667, 0.2321], ["C", 0.8333, 0.0, 0.2321], ["C", 0.6667, 0.1667, 0.2321], ["C", 0.8333, 0.5, 0.2321], ["C", 0.0, 0.8333, 0.2321], ["C", 0.0, 0.3333, 0.2321], ["H", 0.1667, 0.6667, 0.2554], ["H", 0.3333, 0.0, 0.2554], ["H", 0.1667, 0.1667, 0.2554], ["H", 0.3333, 0.5, 0.2554], ["H", 0.5, 0.8333, 0.2554], ["H", 0.5, 0.3333, 0.2554], ["H", 0.6667, 0.6667, 0.2554], ["H", 0.8333, 0.0, 0.2554], ["H", 0.6667, 0.1667, 0.2554], ["H", 0.8333, 0.5, 0.2554], ["H", 0.0, 0.8333, 0.2554], ["H", 0.0, 0.3333, 0.2554], ["O", 0.2828, 0.9281, 0.9068], ["La", 0.9685, 0.1122, 0.6621], ["O", 0.4838, 0.6625, 0.6897], ["O", 0.4288, 0.7557, 0.9036], ["O", 0.5034, 0.5076, 0.6323], ["O", 0.2524, 0.1407, 0.7539], ["La", 0.4275, 0.9081, 0.8698], ["La", 0.715, 0.6815, 0.6675], ["O", 0.1672, 0.8197, 0.6307], ["O", 0.7999, 0.0968, 0.7784], ["O", 0.7906, 0.8104, 0.7902], ["O", 0.5015, 0.1446, 0.6753], ["O", 0.2411, 0.7095, 0.6762], ["O", 0.1607, 0.1215, 0.907], ["O", 0.2115, 0.2832, 0.6973], ["O", 0.509, 0.2844, 0.7349], ["O", 0.772, 0.4801, 0.7566], ["Si", 0.6601, 0.5855, 0.9437], ["O", 0.7009, 0.4783, 0.6988], ["La", 0.0187, 0.0491, 0.7791], ["O", 0.1811, 0.3584, 0.9661], ["La", 0.2839, 0.8619, 0.791], ["O", 0.4404, 0.3104, 0.8848], ["O", 0.0045, 0.9848, 0.6295], ["O", 0.4591, 0.1577, 0.7838], ["O", 0.1089, 0.9261, 0.8105], ["O", 0.6589, 0.712, 0.9249], ["La", 0.3236, 0.03, 0.7131], ["O", 0.4817, 0.2173, 0.8391], ["O", 0.812, 0.6568, 0.9634], ["O", 0.0356, 0.5315, 0.6321], ["Si", 0.4118, 0.2607, 0.7648], ["La", 0.2153, 0.6963, 0.9331], ["O", 0.3168, 0.1682, 0.9656], ["O", 0.2248, 0.8354, 0.7427], ["Si", 0.6852, 0.3888, 0.7281], ["O", 0.4703, 0.7129, 0.8418], ["La", 0.3229, 0.6863, 0.7285], ["O", 0.8301, 0.1816, 0.6318], ["O", 0.015, 0.5868, 0.9004], ["O", 0.1376, 0.2272, 0.8103], ["La", 0.4769, 0.5815, 0.8826], ["La", 0.0398, 0.2143, 0.932], ["O", 0.1959, 0.7873, 0.8426], ["Si", 0.5606, 0.1809, 0.8125], ["La", 0.3026, 0.4829, 0.6611], ["O", 0.5921, 0.5031, 0.8449], ["La", 0.9679, 0.4801, 0.8553], ["O", 0.9196, 0.6588, 0.8317], ["O", 0.2565, 0.416, 0.8595], ["O", 0.7238, 0.3107, 0.8087], ["O", 0.7554, 0.9436, 0.6877], ["La", 0.6237, 0.9038, 0.9403], ["O", 0.3733, 0.6864, 0.9653], ["La", 0.8183, 0.3902, 0.9262], ["O", 0.1484, 0.4342, 0.7406], ["Si", 0.1106, 0.6858, 0.654], ["O", 0.0144, 0.3443, 0.6891], ["Si", 0.0956, 0.3069, 0.716], ["O", 0.9893, 0.0011, 0.9624], ["O", 0.7234, 0.0338, 0.8551], ["O", 0.481, 0.9365, 0.7142], ["O", 0.0755, 0.4902, 0.8069], ["O", 0.0382, 0.9027, 0.8657], ["O", 0.7217, 0.37, 0.8714], ["O", 0.9781, 0.1555, 0.7313], ["O", 0.4966, 0.0251, 0.627], ["La", 0.721, 0.5771, 0.7991], ["O", 0.6567, 0.4737, 0.9202], ["O", 0.3516, 0.1677, 0.6294], ["O", 0.4896, 0.9995, 0.964], ["O", 0.7535, 0.2816, 0.7222], ["O", 0.1508, 0.8333, 0.9631], ["Si", 0.5729, 0.3595, 0.8618], ["O", 0.8192, 0.6485, 0.6293], ["La", 0.2079, 0.1744, 0.8574], ["Si", 0.4936, 0.1661, 0.6416], ["O", 0.3526, 0.6796, 0.6289], ["O", 0.0023, 0.5014, 0.9628], ["O", 0.6325, 0.0937, 0.9038], ["O", 0.1494, 0.3073, 0.6292], ["O", 0.6515, 0.3158, 0.9648], ["La", 0.9127, 0.3534, 0.7731], ["O", 0.5103, 0.0118, 0.8176], ["O", 0.4066, 0.738, 0.7772], ["O", 0.6427, 0.311, 0.6297], ["O", 0.4537, 0.4088, 0.7812], ["La", 0.2935, 0.4906, 0.8105], ["O", 0.9117, 0.2716, 0.8892], ["O", 0.8267, 0.0116, 0.907], ["O", 0.5199, 0.5089, 0.9653], ["La", 0.6509, 0.8932, 0.8123], ["Si", 0.0585, 0.8178, 0.8389], ["La", 0.0353, 0.8861, 0.9191], ["O", 0.9742, 0.6474, 0.6746], ["La", 0.4376, 0.1645, 0.9288], ["O", 0.6715, 0.8327, 0.631], ["Si", 0.7762, 0.1042, 0.8867], ["La", 0.7191, 0.0401, 0.7293], ["O", 0.8276, 0.1603, 0.9632], ["La", 0.5177, 0.8724, 0.6636], ["La", 0.8362, 0.3929, 0.6697]]}, "structure_after_r2scan": {"lattice_angstrom": [[9.228, 5.328, 0.0], [-9.228, 5.328, 0.0], [0.0, 0.0, 46.101]], "sites_fractional": [["Si", 0.0096, 0.5047, 0.5952], ["Si", 0.1674, 0.83, 0.5947], ["Si", 1.0, 0.9935, 0.5951], ["Si", 0.1661, 0.3303, 0.594], ["Si", 0.3399, 0.6681, 0.5937], ["Si", 0.3325, 0.1665, 0.5928], ["Si", 0.5048, 0.5013, 0.5953], ["Si", 0.6711, 0.8338, 0.5955], ["Si", 0.4995, 0.0016, 0.5912], ["Si", 0.6647, 0.3309, 0.5927], ["Si", 0.8319, 0.6624, 0.5951], ["Si", 0.8335, 0.1692, 0.5957], ["C", 0.1715, 0.6676, 0.5805], ["C", 0.3304, 0.9982, 0.5801], ["C", 0.1657, 0.1635, 0.5809], ["C", 0.3353, 0.4982, 0.5811], ["C", 0.5048, 0.8363, 0.5807], ["C", 0.5005, 0.3336, 0.5802], ["C", 0.6686, 0.6673, 0.5809], ["C", 0.8359, 0.002, 0.5818], ["C", 0.6681, 0.167, 0.5799], ["C", 0.8362, 0.4969, 0.582], ["C", 0.0004, 0.8285, 0.5812], ["C", 0.0011, 0.3349, 0.5815], ["Si", 0.1671, 0.6665, 0.5398], ["Si", 0.3318, 0.9991, 0.5394], ["Si", 0.1663, 0.1659, 0.5399], ["Si", 0.3337, 0.4995, 0.5401], ["Si", 0.5012, 0.8338, 0.5397], ["Si", 0.4999, 0.3338, 0.5395], ["Si", 0.667, 0.6671, 0.5402], ["Si", 0.8337, 0.0004, 0.5405], ["Si", 0.6676, 0.1668, 0.5393], ["Si", 0.834, 0.4993, 0.5402], ["Si", 0.9999, 0.8323, 0.5402], ["Si", 1.0, 0.3338, 0.5402], ["C", 0.1667, 0.5, 0.5263], ["C", 0.3333, 0.8333, 0.5263], ["C", 0.1667, 1.0, 0.5263], ["C", 0.3333, 0.3333, 0.5263], ["C", 0.5, 0.6667, 0.5263], ["C", 0.5, 0.1667, 0.5263], ["C", 0.6667, 0.5, 0.5263], ["C", 0.8333, 0.8333, 0.5263], ["C", 0.6667, 1.0, 0.5263], ["C", 0.8333, 0.3333, 0.5263], ["C", 0.0, 0.6667, 0.5263], ["C", 0.0, 0.1667, 0.5263], ["Si", 0.1667, 0.5, 0.4852], ["Si", 0.3333, 0.8333, 0.4852], ["Si", 0.1667, 1.0, 0.4852], ["Si", 0.3333, 0.3333, 0.4852], ["Si", 0.5, 0.6667, 0.4852], ["Si", 0.5, 0.1667, 0.4852], ["Si", 0.6667, 0.5, 0.4852], ["Si", 0.8333, 0.8333, 0.4852], ["Si", 0.6667, 1.0, 0.4852], ["Si", 0.8333, 0.3333, 0.4852], ["Si", 0.0, 0.6667, 0.4852], ["Si", 0.0, 0.1667, 0.4852], ["C", 0.1667, 0.6667, 0.4715], ["C", 0.3333, 0.0, 0.4715], ["C", 0.1667, 0.1667, 0.4715], ["C", 0.3333, 0.5, 0.4715], ["C", 0.5, 0.8333, 0.4715], ["C", 0.5, 0.3333, 0.4715], ["C", 0.6667, 0.6667, 0.4715], ["C", 0.8333, 0.0, 0.4715], ["C", 0.6667, 0.1667, 0.4715], ["C", 0.8333, 0.5, 0.4715], ["C", 0.0, 0.8333, 0.4715], ["C", 0.0, 0.3333, 0.4715], ["Si", 0.1667, 0.6667, 0.4306], ["Si", 0.3333, 0.0, 0.4306], ["Si", 0.1667, 0.1667, 0.4306], ["Si", 0.3333, 0.5, 0.4306], ["Si", 0.5, 0.8333, 0.4306], ["Si", 0.5, 0.3333, 0.4306], ["Si", 0.6667, 0.6667, 0.4306], ["Si", 0.8333, 0.0, 0.4306], ["Si", 0.6667, 0.1667, 0.4306], ["Si", 0.8333, 0.5, 0.4306], ["Si", 0.0, 0.8333, 0.4306], ["Si", 0.0, 0.3333, 0.4306], ["C", 1.0, 0.5, 0.4171], ["C", 0.1667, 0.8333, 0.4171], ["C", 0.0, 0.0, 0.4171], ["C", 0.1667, 0.3333, 0.4171], ["C", 0.3333, 0.6667, 0.4171], ["C", 0.3333, 0.1667, 0.4171], ["C", 0.5, 0.5, 0.4171], ["C", 0.6667, 0.8333, 0.4171], ["C", 0.5, 1.0, 0.4171], ["C", 0.6667, 0.3333, 0.4171], ["C", 0.8333, 0.6667, 0.4171], ["C", 0.8333, 0.1667, 0.4171], ["Si", 1.0, 0.5, 0.376], ["Si", 0.1667, 0.8333, 0.376], ["Si", 0.0, 0.0, 0.376], ["Si", 0.1667, 0.3333, 0.376], ["Si", 0.3333, 0.6667, 0.376], ["Si", 0.3333, 0.1667, 0.376], ["Si", 0.5, 0.5, 0.376], ["Si", 0.6667, 0.8333, 0.376], ["Si", 0.5, 1.0, 0.376], ["Si", 0.6667, 0.3333, 0.376], ["Si", 0.8333, 0.6667, 0.376], ["Si", 0.8333, 0.1667, 0.376], ["C", 0.1667, 0.6667, 0.3623], ["C", 0.3333, 0.0, 0.3623], ["C", 0.1667, 0.1667, 0.3623], ["C", 0.3333, 0.5, 0.3623], ["C", 0.5, 0.8333, 0.3623], ["C", 0.5, 0.3333, 0.3623], ["C", 0.6667, 0.6667, 0.3623], ["C", 0.8333, 0.0, 0.3623], ["C", 0.6667, 0.1667, 0.3623], ["C", 0.8333, 0.5, 0.3623], ["C", 0.0, 0.8333, 0.3623], ["C", 0.0, 0.3333, 0.3623], ["H", 0.1667, 0.6667, 0.3391], ["H", 0.3333, 0.0, 0.3391], ["H", 0.1667, 0.1667, 0.3391], ["H", 0.3333, 0.5, 0.3391], ["H", 0.5, 0.8333, 0.3391], ["H", 0.5, 0.3333, 0.3391], ["H", 0.6667, 0.6667, 0.3391], ["H", 0.8333, 0.0, 0.3391], ["H", 0.6667, 0.1667, 0.3391], ["H", 0.8333, 0.5, 0.3391], ["H", 0.0, 0.8333, 0.3391], ["H", 0.0, 0.3333, 0.3391], ["Si", 0.9999, 0.4991, 0.998], ["Si", 0.163, 0.8337, 0.9986], ["Si", 0.9985, 0.0004, 0.9979], ["Si", 0.1678, 0.3373, 0.0001], ["Si", 0.3387, 0.6675, 0.9998], ["Si", 0.3267, 0.1663, 0.0007], ["Si", 0.4968, 0.4971, 0.0009], ["Si", 0.666, 0.8336, 0.0095], ["Si", 0.4946, 0.0047, 0.9996], ["Si", 0.6611, 0.3298, 0.9995], ["Si", 0.8324, 0.6652, 0.9998], ["Si", 0.8291, 0.1686, 0.9988], ["C", 0.1679, 0.6672, 0.0121], ["C", 0.3282, 0.9991, 0.0138], ["C", 0.161, 0.1664, 0.0138], ["C", 0.3348, 0.5015, 0.0143], ["C", 0.5003, 0.8376, 0.0142], ["C", 0.4971, 0.3324, 0.0141], ["C", 0.6659, 0.6654, 0.0142], ["C", 0.8333, 0.0021, 0.0132], ["C", 0.664, 0.1663, 0.0137], ["C", 0.832, 0.4991, 0.0126], ["C", 0.9966, 0.8331, 0.0126], ["C", 0.9974, 0.333, 0.0131], ["Si", 0.1665, 0.6661, 0.0536], ["Si", 0.3323, 0.9999, 0.0543], ["Si", 0.1654, 0.1662, 0.0542], ["Si", 0.3329, 0.4994, 0.0547], ["Si", 0.4994, 0.8344, 0.0556], ["Si", 0.499, 0.3325, 0.0545], ["Si", 0.6666, 0.6655, 0.0557], ["Si", 0.8345, 0.0016, 0.0552], ["Si", 0.6663, 0.1672, 0.0543], ["Si", 0.8338, 0.4997, 0.0539], ["Si", 0.0001, 0.8335, 0.0539], ["Si", 0.9991, 0.3335, 0.0539], ["C", 0.1667, 0.5, 0.0682], ["C", 0.3333, 0.8333, 0.0682], ["C", 0.1667, 1.0, 0.0682], ["C", 0.3333, 0.3333, 0.0682], ["C", 0.5, 0.6667, 0.0682], ["C", 0.5, 0.1667, 0.0682], ["C", 0.6667, 0.5, 0.0682], ["C", 0.8333, 0.8333, 0.0682], ["C", 0.6667, 1.0, 0.0682], ["C", 0.8333, 0.3333, 0.0682], ["C", 0.0, 0.6667, 0.0682], ["C", 0.0, 0.1667, 0.0682], ["Si", 0.1667, 0.5, 0.1092], ["Si", 0.3333, 0.8333, 0.1092], ["Si", 0.1667, 1.0, 0.1092], ["Si", 0.3333, 0.3333, 0.1092], ["Si", 0.5, 0.6667, 0.1092], ["Si", 0.5, 0.1667, 0.1092], ["Si", 0.6667, 0.5, 0.1092], ["Si", 0.8333, 0.8333, 0.1092], ["Si", 0.6667, 1.0, 0.1092], ["Si", 0.8333, 0.3333, 0.1092], ["Si", 0.0, 0.6667, 0.1092], ["Si", 0.0, 0.1667, 0.1092], ["C", 0.1667, 0.6667, 0.1229], ["C", 0.3333, 0.0, 0.1229], ["C", 0.1667, 0.1667, 0.1229], ["C", 0.3333, 0.5, 0.1229], ["C", 0.5, 0.8333, 0.1229], ["C", 0.5, 0.3333, 0.1229], ["C", 0.6667, 0.6667, 0.1229], ["C", 0.8333, 0.0, 0.1229], ["C", 0.6667, 0.1667, 0.1229], ["C", 0.8333, 0.5, 0.1229], ["C", 0.0, 0.8333, 0.1229], ["C", 0.0, 0.3333, 0.1229], ["Si", 0.1667, 0.6667, 0.1639], ["Si", 0.3333, 0.0, 0.1639], ["Si", 0.1667, 0.1667, 0.1639], ["Si", 0.3333, 0.5, 0.1639], ["Si", 0.5, 0.8333, 0.1639], ["Si", 0.5, 0.3333, 0.1639], ["Si", 0.6667, 0.6667, 0.1639], ["Si", 0.8333, 0.0, 0.1639], ["Si", 0.6667, 0.1667, 0.1639], ["Si", 0.8333, 0.5, 0.1639], ["Si", 0.0, 0.8333, 0.1639], ["Si", 0.0, 0.3333, 0.1639], ["C", 1.0, 0.5, 0.1774], ["C", 0.1667, 0.8333, 0.1774], ["C", 0.0, 0.0, 0.1774], ["C", 0.1667, 0.3333, 0.1774], ["C", 0.3333, 0.6667, 0.1774], ["C", 0.3333, 0.1667, 0.1774], ["C", 0.5, 0.5, 0.1774], ["C", 0.6667, 0.8333, 0.1774], ["C", 0.5, 1.0, 0.1774], ["C", 0.6667, 0.3333, 0.1774], ["C", 0.8333, 0.6667, 0.1774], ["C", 0.8333, 0.1667, 0.1774], ["Si", 1.0, 0.5, 0.2185], ["Si", 0.1667, 0.8333, 0.2185], ["Si", 0.0, 0.0, 0.2185], ["Si", 0.1667, 0.3333, 0.2185], ["Si", 0.3333, 0.6667, 0.2185], ["Si", 0.3333, 0.1667, 0.2185], ["Si", 0.5, 0.5, 0.2185], ["Si", 0.6667, 0.8333, 0.2185], ["Si", 0.5, 1.0, 0.2185], ["Si", 0.6667, 0.3333, 0.2185], ["Si", 0.8333, 0.6667, 0.2185], ["Si", 0.8333, 0.1667, 0.2185], ["C", 0.1667, 0.6667, 0.2321], ["C", 0.3333, 0.0, 0.2321], ["C", 0.1667, 0.1667, 0.2321], ["C", 0.3333, 0.5, 0.2321], ["C", 0.5, 0.8333, 0.2321], ["C", 0.5, 0.3333, 0.2321], ["C", 0.6667, 0.6667, 0.2321], ["C", 0.8333, 0.0, 0.2321], ["C", 0.6667, 0.1667, 0.2321], ["C", 0.8333, 0.5, 0.2321], ["C", 0.0, 0.8333, 0.2321], ["C", 0.0, 0.3333, 0.2321], ["H", 0.1667, 0.6667, 0.2554], ["H", 0.3333, 0.0, 0.2554], ["H", 0.1667, 0.1667, 0.2554], ["H", 0.3333, 0.5, 0.2554], ["H", 0.5, 0.8333, 0.2554], ["H", 0.5, 0.3333, 0.2554], ["H", 0.6667, 0.6667, 0.2554], ["H", 0.8333, 0.0, 0.2554], ["H", 0.6667, 0.1667, 0.2554], ["H", 0.8333, 0.5, 0.2554], ["H", 0.0, 0.8333, 0.2554], ["H", 0.0, 0.3333, 0.2554], ["O", 0.2803, 0.9298, 0.9074], ["La", 0.982, 0.1323, 0.6603], ["O", 0.5089, 0.6745, 0.6886], ["O", 0.4313, 0.764, 0.9042], ["O", 0.5118, 0.5015, 0.6306], ["O", 0.25, 0.1697, 0.7553], ["La", 0.4235, 0.9119, 0.8692], ["La", 0.7499, 0.713, 0.6687], ["O", 0.1736, 0.8179, 0.6307], ["O", 0.7863, 0.0877, 0.7778], ["O", 0.7904, 0.8175, 0.792], ["O", 0.497, 0.1489, 0.6757], ["O", 0.2487, 0.6991, 0.6756], ["O", 0.1572, 0.124, 0.9088], ["O", 0.1816, 0.3218, 0.6959], ["O", 0.5051, 0.3519, 0.7362], ["O", 0.7814, 0.4957, 0.7578], ["Si", 0.659, 0.5905, 0.9444], ["O", 0.7157, 0.4914, 0.6999], ["La", 0.022, 0.0585, 0.7822], ["O", 0.1796, 0.3556, 0.9655], ["La", 0.2423, 0.7991, 0.7933], ["O", 0.4393, 0.306, 0.885], ["O", 0.9993, 0.9809, 0.63], ["O", 0.4715, 0.1939, 0.7805], ["O", 0.1154, 0.9311, 0.8124], ["O", 0.6608, 0.7237, 0.9279], ["La", 0.3994, 0.0708, 0.7237], ["O", 0.477, 0.214, 0.8387], ["O", 0.8113, 0.6555, 0.9637], ["O", 0.0355, 0.5294, 0.632], ["Si", 0.406, 0.293, 0.7662], ["La", 0.2158, 0.6972, 0.9332], ["O", 0.3136, 0.1647, 0.9661], ["O", 0.2598, 0.8521, 0.7454], ["Si", 0.6788, 0.4061, 0.7305], ["O", 0.4622, 0.717, 0.8431], ["La", 0.342, 0.6933, 0.7284], ["O", 0.8301, 0.1825, 0.6313], ["O", 0.0095, 0.5958, 0.9018], ["O", 0.1233, 0.2336, 0.8148], ["La", 0.4819, 0.5884, 0.8838], ["La", 0.0301, 0.2135, 0.9321], ["O", 0.1801, 0.7785, 0.847], ["Si", 0.5472, 0.1778, 0.8102], ["La", 0.3355, 0.4901, 0.6599], ["O", 0.5812, 0.4999, 0.8449], ["La", 0.9682, 0.4931, 0.8561], ["O", 0.9136, 0.6664, 0.8326], ["O", 0.2557, 0.4237, 0.8649], ["O", 0.7173, 0.298, 0.8091], ["O", 0.7982, 0.9458, 0.689], ["La", 0.6198, 0.9133, 0.9396], ["O", 0.3748, 0.688, 0.9655], ["La", 0.8147, 0.3987, 0.926], ["O", 0.1123, 0.4804, 0.7342], ["Si", 0.1198, 0.6841, 0.654], ["O", 0.9222, 0.281, 0.696], ["Si", 0.0669, 0.3307, 0.7172], ["O", 0.9836, 0.9988, 0.9626], ["O", 0.7006, 0.0401, 0.8547], ["O", 0.5086, 0.9342, 0.7132], ["O", 0.0838, 0.5204, 0.8058], ["O", 0.0305, 0.909, 0.8671], ["O", 0.7211, 0.3779, 0.8709], ["O", 0.003, 0.209, 0.7427], ["O", 0.4938, 0.0239, 0.6272], ["La", 0.7176, 0.5858, 0.8001], ["O", 0.6536, 0.4844, 0.9194], ["O", 0.3483, 0.1663, 0.6291], ["O", 0.4859, 0.0003, 0.9645], ["O", 0.683, 0.2535, 0.7288], ["O", 0.1481, 0.8296, 0.9634], ["Si", 0.5682, 0.3572, 0.8611], ["O", 0.8223, 0.6425, 0.6297], ["La", 0.2035, 0.1785, 0.8598], ["Si", 0.4878, 0.1631, 0.6418], ["O", 0.3564, 0.6773, 0.6286], ["O", 0.0015, 0.4987, 0.9625], ["O", 0.6258, 0.1013, 0.9046], ["O", 0.1576, 0.3189, 0.6292], ["O", 0.6497, 0.3181, 0.9646], ["La", 0.9039, 0.3521, 0.775], ["O", 0.4805, 0.0032, 0.8124], ["O", 0.4042, 0.7215, 0.7794], ["O", 0.6375, 0.3062, 0.6293], ["O", 0.4412, 0.4301, 0.7858], ["La", 0.2936, 0.4971, 0.815], ["O", 0.9045, 0.277, 0.8887], ["O", 0.8164, 0.0156, 0.9053], ["O", 0.5188, 0.5093, 0.9657], ["La", 0.6361, 0.8962, 0.8096], ["Si", 0.054, 0.8238, 0.8409], ["La", 0.0346, 0.885, 0.9201], ["O", 0.9845, 0.6515, 0.6746], ["La", 0.4339, 0.1645, 0.929], ["O", 0.6723, 0.8331, 0.631], ["Si", 0.7658, 0.111, 0.8859], ["La", 0.7498, 0.0598, 0.7267], ["O", 0.8221, 0.1564, 0.9635], ["La", 0.5194, 0.8707, 0.6627], ["La", 0.8265, 0.4047, 0.6678]]}, "definitions": "The barrier for holes is the channel's valence edge less the insulator's, and that for electrons is the insulator's conduction edge less the channel's. By our own rule, the glass's valence edge passes over one filled level for every 20 anions, which in oxides usually puts it 0.2 to 0.7 eV under the highest, and with nitrogen can put it further. Its conduction edge passes over up to as many empty levels that are spread over fewer than ten atoms.", "run_times": ["r²SCAN and HSE06 on the channel's crystal (8 atoms): 8 s on 16 vCPUs (Intel Xeon).", "melt, quench and vibrations of the glass with PET-MAD, 6 runs (98 atoms): 1,743 to 2,119 s each on 4 vCPUs (AMD EPYC).", "r²SCAN relaxation of the glass in the DFT code, 6 runs (98 atoms): 202 to 848 s each on 16 vCPUs (AMD EPYC, Intel Xeon).", "levels of the glass in the DFT code, once with HSE06 and twice with dielectric-dependent PBE0, 6 runs (98 atoms): 207 to 514 s each on 16 vCPUs (AMD EPYC).", "melt and quench of the insulator on the channel with PET-MAD, 10 runs (270 atoms): 756 to 2,192 s each on 16 vCPUs (AMD EPYC, Intel Xeon).", "r²SCAN relaxation of the stack in the DFT code, 10 runs (366 atoms): 169 to 411 s each on 16 vCPUs (AMD EPYC, Intel Xeon)."]}